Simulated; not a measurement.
{"formula": "ZrPdZn", "space_group": "P-62m", "property": "orbital make-up of the electronic states", "method": {"name": "r²SCAN, with Löwdin's projections of the states", "program": "our DFT code", "known_error": "In our tests on 61 crystals, our DFT code and VASP agreed within 0.05 eV on a centre and 1 point on a share nine times in ten, but another choice of orbitals often changes a share by 10 to 60% of itself, and typically moves a centre by 0.1 eV, or by 0.3 for an early metal's d and 0.7 for a metal's p."}, "notes": ["Our DFT code projects the states on free atoms' orbitals, made orthogonal by Löwdin's method, and our own script averages over energy, so counts and shares are approximate.", "A shell's centre is the mean energy of the middle 80% of its filled states, over all its element's atoms, and its marks are the means around their 10% and 90% points. Its count includes its share of the bonds, so a formally empty shell has one too.", "In our tests against measurement (in arXiv:1505.05245 and arXiv:2007.11150), r²SCAN put the d states of Zn and Cd 1.6 to 3.2 eV too high.", "Energies are from the Fermi level, and states are counted down to −12 eV, or −17 for Zr 4d and Zn 3d. A shell may have gaps between its marks, so its centre is a mean and needn't be a level. Weight in a distant band can pull a mark far out, and the centre too.", "Densities of states are of both spins, and are converged to about 5%, except beside narrow peaks and in dips. Those at the Fermi level are averaged over about 0.1 eV, so beside a steep edge they take in its tail.", "The rest of the states lies in shells that aren't named, such as most elements' outer s, or in no orbital, as between the atoms. Most metals' empty p shells aren't projected on, so their neighbours' counts and shares take in part of that weight."], "structure": {"cell": {"a": 7.198, "c": 3.456}, "sites": [["Zr", "3f", 0.3975, 0, 0], ["Pd", "1a", 0, 0, 0], ["Pd", "2d", "1/3", "2/3", 0.5], ["Zn", "3g", 0.7314, 0, 0.5]], "relaxed_in": "r²SCAN", "starting_structure": "a calculated one from the Open Quantum Materials Database"}, "values": {"filled_shells": {"Zr 4d": {"electrons_per_atom": 3.2, "centre_eV": -2.23, "lower_mark_eV": -5.3, "upper_mark_eV": -0.3}, "Pd 4d": {"electrons_per_atom": 9.3, "centre_eV": -3.89, "lower_mark_eV": -5.1, "upper_mark_eV": -2.7}, "Zn 3d": {"electrons_per_atom": 9.9, "centre_eV": -7.25, "lower_mark_eV": -7.4, "upper_mark_eV": -6.9}}, "states_at_the_fermi_level_per_eV_per_atom": 0.6, "mean_states_per_eV_per_atom_in_ranges_from_the_fermi_level": {"−1.5 to 0 eV": 0.57, "−0.3 to 0 eV": 0.68, "0 to 0.3 eV": 0.68, "0 to 1.5 eV": 0.59}, "shares_at_the_fermi_level_percent": {"Zr 4d": 58, "Pd 4d": 8, "Zn 3d": 1, "the rest": 33}, "states_at_the_fermi_level_per_eV_per_atom_of_its_element": {"Zr 4d": 1.06, "Pd 4d": 0.15, "Zn 3d": 0.01}}, "ground_state": {"method": "r²SCAN", "program": "our DFT code", "energy_above_hull_meV_per_atom": 0, "magnetic_order": "none"}, "notes_on_the_results": {"notes": ["Within 1.5 eV of the Fermi level the density of states, per eV and atom and averaged over about 0.1 eV, is highest (0.81) at +0.75 eV. It stays above half of that from −1.38 to +0.93 eV. Within 1.5 eV of the Fermi level it is lowest (0.21) at +1.10 eV.", "The remaining notes are on the crystal's structure and ground state.", "An estimate puts this formula's other structure higher. It rests on a stored DFT result in VASP's r²SCAN, shifted by a fit to the scale of our DFT code's r²SCAN. Only the shift depends on a structure that a learned potential relaxed."]}, "run_times": {"this_property": ["Our DFT code, r²SCAN single point with density of states (9 atoms, 360 k-points, 2,299-point k-mesh for the density of states): 18 s on 16 vCPUs (AMD EPYC)."]}}